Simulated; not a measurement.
{"formula": "Cu2Al2Te3S", "space_group": "C2", "property": "spontaneous polarisation and its reversal", "method": {"name": "r²SCAN+rVV10, with a search for a non-polar structure from which the Berry phase could be followed, at 0 K", "program": "The DFT code, with our own scripts for that search", "known_error": "The error of these figures isn't known, since our tests against measurement counted no such run."}, "notes": ["Of six far references that were found, DFT was given only the one that a learned potential, PET-OMat, chose after relaxing each itself. No value here is the potential's.", "References were sought only in the crystal's primitive cell. An antipolar order that needs a larger cell wasn't tried, and could lie far lower, even below the crystal.", "The search can miss a real ferroelectric, as in our tests it did NaNO₂, which reverses by turning its groups.", "The values leave out spin–orbit coupling.", "The remaining notes are on the crystal's structure and ground state.", "r²SCAN+rVV10 puts Cu's and Ag's filled d levels too high, so such a compound's gap is typically 0.6 to 1.1 eV too narrow, and can close."], "caution": "Some of these results are doubtful; see the notes after them.", "structure": {"cell": {"a": 12.879, "b": 5.823, "c": 5.836, "beta": 116.21}, "sites": [["Cu", "4c", 0.1137, 0, 0.8369], ["Al", "4c", 0.1178, 0.4522, 0.387], ["Te", "2a", 0, 0.7277, 0], ["Te", "4c", 0.2496, 0.7212, 0.7611], ["S", "2b", 0, 0.229, 0.5]], "relaxed_in": "r²SCAN+rVV10", "starting_structure": "a calculated one from the Open Quantum Materials Database"}, "values": {"spontaneous_polarisation_μC_per_cm2": null, "switching_barrier_upper_bound_meV_per_atom": null, "polar_well_depth_upper_bound_meV_per_atom": null, "ideal_switching_field_upper_bound_MV_per_cm": null}, "ground_state": {"method": "r²SCAN+rVV10", "program": "dft", "energy_above_hull_meV_per_atom": 33, "magnetic_order": "none"}, "notes_on_the_results": {"notes": ["This run failed a check, so its figures are only in these notes, as calculated, and aren't given as values. The non-polar structure that was found is so distant that, without a firm path to it, it says little of the polar well.", "No polarisation or barrier is given. The reference is a non-polar structure halfway to the reversed crystal, but it has no gap, or one under 0.15 eV, in r²SCAN+rVV10 (whose gaps are usually too narrow). Each atom is taken straight to a nearby place of its kind in the reversed copy, so routes on which a group turns far, and most on which layers slide, aren't tried.", "Relaxed with its symmetry held, the reference has space group C2/m, and came out 241 meV per atom above the crystal.", "With its own axes and origin, it has a = 13.371 Å, b = 4.47 Å, c = 6.286 Å and beta = 106.76°, with Cu at 4i (0.43, 0, 0.8012), Al at 4i (0.3627, 0, 0.1674), Te at 2a (0, 0, 0), Te at 4i (0.2307, 0, 0.7268) and S at 2d (0, 0.5, 0.5).", "The search found only far references, which take a large shear, or a shift of over 1.2 Å for some atom or 0.56 Å as a root mean square. A real crystal may well not switch by so long a route."]}, "run_times": {"this_property": ["The learned potential PET-OMat, screening of polarisation-switching paths (8 atoms, 6 paths): 19 s on 4 vCPUs (AMD EPYC).", "r²SCAN+rVV10 relaxation (8 atoms, 48 k-points, 12 steps): 24 s on 4 vCPUs (AMD EPYC).", "r²SCAN+rVV10 relaxation, 2 runs (8 atoms, 7 steps): 14 s (120 k-points) and 21 s (225 k-points) on 16 vCPUs (AMD EPYC).", "r²SCAN+rVV10 single point (8 atoms, 512 k-points): 12 s on 16 vCPUs (AMD EPYC).", "Together these used 15 vCPU-minutes."]}}